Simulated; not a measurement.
{"formula": "Fe2PdO", "space_group": "Cm", "property": "electric field gradients and quadrupole couplings", "method": {"name": "r²SCAN", "program": "dft", "known_error": "In our tests on 74 crystals, none a known magnet or with a U, 83 quadrupole couplings lay typically 10% from the measured ones, but small ones can be far off, and in four salts with nearly degenerate d orbitals Fe's Mössbauer splittings were mostly 1.6 to 3 times too large."}, "notes": ["The gradients are for atoms at rest. Vzz is the tensor's principal value of largest size. A coupling is the size of eQVzz/h, for the isotope's tabulated quadrupole moment Q (Stone, IAEA, INDC(NDS)-0833, 2021). A site's number counts its element's sites in the structure's order.", "The gradients are those of the magnetic state, whose order, uneven filling of the orbitals or slight distortion can give a site a gradient or an asymmetry that the structure's symmetry forbids. Where it makes a site's atoms differ, the largest is given. An NQR line leaves out the hyperfine field of that order, which would split it.", "The remaining notes are on the crystal's structure and ground state.", "r²SCAN can give a metal moments that are too large, or that the real one lacks, and can choose the wrong order."], "caution": "Some of these results are doubtful; see the notes after them.", "structure": {"cell": {"a": 9.09, "b": 5.246, "c": 5.16, "beta": 122.25}, "sites": [["Fe", "2a", 0, 0, 0], ["Fe", "2a", 0.2282, 0, 0.701], ["Fe", "4b", 0.361, 0.2357, 0.4336], ["Pd", "2a", 0.5563, 0, 0.9861], ["Pd", "2a", 0.6737, 0, 0.5992], ["O", "2a", 0.236, 0, 0.0906], ["O", "2a", 0.9848, 0, 0.3524]], "relaxed_in": "r²SCAN", "starting_structure": "a calculated one from the Alexandria database"}, "values": {"sites": {"Fe1": {"Vzz_1e21_V_per_m2": -2.79, "asymmetry": 0.54}, "Fe2": {"Vzz_1e21_V_per_m2": -4.61, "asymmetry": 0.3}, "Fe3": {"Vzz_1e21_V_per_m2": -7.23, "asymmetry": 0.74}, "Pd1": {"Vzz_1e21_V_per_m2": null}, "Pd2": {"Vzz_1e21_V_per_m2": null}, "O1": {"Vzz_1e21_V_per_m2": -1.24, "asymmetry": 0.77, "Vzz_axis": "along b", "isotope": "17O", "quadrupole_coupling_size_MHz": 0.77, "highest_NQR_line_MHz": 0.212}, "O2": {"Vzz_1e21_V_per_m2": 1.77, "asymmetry": 0.88, "Vzz_axis": "at 20° to its shortest bond (to Fe)", "isotope": "17O", "quadrupole_coupling_size_MHz": 1.09, "highest_NQR_line_MHz": 0.295}}}, "ground_state": {"method": "r²SCAN", "program": "dft", "energy_above_hull_meV_per_atom": 306, "magnetic_order": "antiferromagnetic"}, "notes_on_the_results": {"notes": ["In 10²¹ V/m², Vzz comes out as −7.46 (asymmetry 0.69) at Pd1 and −6.11 (asymmetry 0.91) at Pd2. That isn't given as a value, since it's what is left of large parts that cancel, on which our codes have disagreed.", "By Löwdin's projections, O1's p orbital along the axis of Vzz holds 1.73 electrons, and the two across it 1.70 each on average; O2's p orbital along the axis of Vzz holds 1.69 electrons, and the two across it 1.73 each on average. These counts move charge from anions to cations, so they compare only between sites with like neighbours, and to about 0.03 electron. In our tests an imbalance of under 0.2 electron followed the gradient poorly.", "At Fe1, Fe2 and Fe3, a coarser mesh of k-points may change the gradient by up to a quarter, or by 0.04 × 10²¹ V/m² where it is small.", "Where the asymmetry is near 1, Vzz's sign and axis say little.", "The remaining notes are on the crystal's structure and ground state.", "The crystal's relaxation began in space group I-42d with 8 atoms in the primitive cell, and didn't keep that symmetry."]}, "run_times": {"this_property": ["r²SCAN single point with electric field gradients, 2 runs (16 atoms, spin-polarised): 2.1 min (480 k-points) and 4.7 min (936 k-points) on 16 vCPUs (Intel Xeon).", "r²SCAN single point (16 atoms, 500 k-points, spin-polarised): 5.3 min on 16 vCPUs (Intel Xeon).", "Together these used 3.2 vCPU-hours."]}}